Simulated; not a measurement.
{"formula": "NbVB3", "space_group": "Cmcm", "property": "orbital make-up of the electronic states", "method": {"name": "r²SCAN, with Löwdin's projections of the states", "program": "our DFT code", "known_error": "In our tests on 61 crystals, our DFT code and VASP agreed within 0.05 eV on a centre and 1 point on a share nine times in ten, but another choice of orbitals often changes a share by 10 to 60% of itself, and typically moves a centre by 0.1 eV, or by 0.3 for an early metal's d and 0.7 for a metal's p."}, "notes": ["Our DFT code projects the states on free atoms' orbitals, made orthogonal by Löwdin's method, and our own script averages over energy, so counts and shares are approximate.", "A shell's centre is the mean energy of the middle 80% of its filled states, over all its element's atoms, and its marks are the means around their 10% and 90% points. Its count includes its share of the bonds, so a formally empty shell has one too.", "Energies are from the Fermi level, and states are counted down to −17 eV. A shell may have gaps between its marks, so its centre is a mean and needn't be a level. Weight in a distant band can pull a mark far out, and the centre too.", "Densities of states are of both spins, and are converged to about 5%, except beside narrow peaks and in dips. Those at the Fermi level are averaged over about 0.1 eV, so beside a steep edge they take in its tail.", "The rest of the states lies in shells that aren't named, such as most elements' outer s, or in no orbital, as between the atoms. Most metals' empty p shells aren't projected on, so their neighbours' counts and shares take in part of that weight."], "values": {"filled_shells": {"Nb 4d": {"electrons_per_atom": 4.1, "centre_eV": -4.57, "lower_mark_eV": -10.0, "upper_mark_eV": -1.1}, "V 3d": {"electrons_per_atom": 3.9, "centre_eV": -2.53, "lower_mark_eV": -5.8, "upper_mark_eV": -0.5}, "B 2p": {"electrons_per_atom": 2.5, "centre_eV": -5.5, "lower_mark_eV": -10.1, "upper_mark_eV": -2.8}}, "states_at_the_fermi_level_per_eV_per_atom": 0.36, "mean_states_per_eV_per_atom_in_ranges_from_the_fermi_level": {"−1.5 to 0 eV": 0.25, "−0.3 to 0 eV": 0.34, "0 to 0.3 eV": 0.33, "0 to 1.5 eV": 0.49}, "shares_at_the_fermi_level_percent": {"V 3d": 56, "Nb 4d": 29, "B 2p": 13, "the rest": 2}, "states_at_the_fermi_level_per_eV_per_atom_of_its_element": {"Nb 4d": 0.52, "V 3d": 1.0, "B 2p": 0.075}}, "structure": {"cell": {"a": 3.2, "b": 18.771, "c": 3.053}, "sites": [["Nb", "4c", 0, 0.0726, 0.25], ["V", "4c", 0, 0.7946, 0.25], ["B", "4c", 0, 0.3777, 0.25], ["B", "4c", 0, 0.4759, 0.25], ["B", "4c", 0, 0.673, 0.25]], "relaxed_in": "r²SCAN", "starting_structure": "a calculated one from the Alexandria database"}, "ground_state": {"method": "r²SCAN", "program": "our DFT code", "energy_above_hull_meV_per_atom": 11, "magnetic_order": "none"}, "notes_on_the_results": {"notes": ["Within 1.5 eV of the Fermi level the density of states, per eV and atom and averaged over about 0.1 eV, is highest (0.79) at +1.45 eV. Within 1.5 eV of the Fermi level it is lowest (0.13) at −0.85 eV."]}, "run_times": {"this_property": ["Our DFT code, r²SCAN single point with density of states (10 atoms, 1,452 k-points, 21×21×21 k-mesh for the density of states): 28 s on 16 vCPUs (AMD EPYC)."]}}